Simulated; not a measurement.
{"formula": "Mg2NiCr3S8", "space_group": "R-3m", "property": "Bader charges", "method": {"name": "r²SCAN, with Bader's analysis of the density", "program": "our DFT code", "known_error": "In our tests on over 100 crystals, our DFT code's and VASP's mean charges of an element differed by 0.01 e in the median, and by about 0.3 e at most, in perchlorates, where our DFT code's match a calculation with all the electrons."}, "notes": ["Sites are numbered by element in the order of the structure's list, and are given only where an element's atoms differ by 0.05 e or more.", "A Bader charge is not an oxidation state: in a salt it's usually smaller, and in an alloy it also counts how the atoms share the space.", "Our own script averages the atoms' charges, and gives any maximum of the density on a bond between two like atoms of a non-metal or metalloid to those atoms.", "Electrons between the atoms, as in an electride, count as an atom's unless the density has a maximum there.", "The remaining notes are on the crystal's structure and ground state.", "Without a U, r²SCAN can turn an insulating sulfide or selenide with moments into a metal, as r²SCAN did GaV₄S₈ in our tests, though most such metals had no gap in HSE06 either.", "r²SCAN can give a metal moments that are too large, or that the real one lacks, and can choose the wrong order."], "values": {"mean_charges_e": {"Mg": 1.67, "Ni": 0.85, "Cr": 1.43, "S": -1.06}, "charges_of_unlike_sites_e": {"S1": -1.13, "S2": -1.04}, "mean_basin_volumes_Å3": {"Mg": 6.4, "Ni": 10.0, "Cr": 9.7, "S": 25.8}}, "structure": {"cell": {"a": 7.156, "c": 17.491}, "sites": [["Mg", "6c", 0, 0, 0.3753], ["Ni", "3a", 0, 0, 0], ["Cr", "9d", 0.5, 0, 0.5], ["S", "6c", 0, 0, 0.2378], ["S", "18h", 0.1476, 0.8524, 0.0861]], "relaxed_in": "r²SCAN", "starting_structure": "a calculated one from the Materials Project"}, "ground_state": {"method": "r²SCAN", "program": "our DFT code", "energy_above_hull_meV_per_atom": 51, "magnetic_order": "ferrimagnetic"}, "run_times": {"this_property": ["Our DFT code, r²SCAN single point with Bader charges (14 atoms, 484 k-points, spin-polarised): 30 s on 16 vCPUs (AMD EPYC)."]}}